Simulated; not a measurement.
{"series": "Li through sheets with a six-atom hole (one ring) whose 6 rim atoms each carry one H", "what_changes": "the sheet", "about": "These values are gathered from the members' own records, and the series may have further members that aren't given here. A pair of members is compared in the methods that have both. The methods disagree on it if two put it in opposite orders, each by more than any stated margin, and it's otherwise too close to tell if one is within that margin. Signs are counted likewise. A percentage is null where the mean size is within the margin. Agreement between methods doesn't show that they're right.", "quantities": [{"quantity": "the barrier for one neutral atom to pass through, from where it lands on the upper face (0 where it falls into the opening; a low one can hide a deep trap, as it leaves out the energy to get away), in eV", "methods_and_checks": ["Plane-wave PAW DFT in our DFT code, on a neutral, free-standing sheet. r²SCAN+rVV10 (in TaS₂ and NbS₂, rev-vdW-DF2) relaxed the minima and paths, which the learned potential PET-MAD-S 1.6 proposed, and the other functionals are single points at its structures. The barriers are unchecked, as we found no measured one for a metal's passage through a known opening. Against related measurements, mostly on supported sheets or bulk crystals, r²SCAN+rVV10 missed two of our marks. Taking a top under the free atom's energy plus 0.3 eV as passable, it gave 4 of 5 reported outcomes (3 of them inferred with DFT's help), but not the only one that was blocked, Au at bilayer silica. For K on graphene it gave a binding 46% (0.46 eV) stronger, and a height just over 7% lower, than those on graphite, against marks of 25% and 7%. It met our marks on 6 bond lengths in graphene's holes (1.2% off on average; 4 are EXAFS fits of N-doped carbon powders) and on adatoms' sites and magnetism (5 of 6 right, but not Co's site). The search can miss a lower path or minimum. A second one, with other random starts and twice the effort, moved 5 of 58 random cases' barriers by over 0.1 eV: one down by 0.4 eV (53%), and four up by 8 to 14%. Another learned potential led DFT to a barrier over 0.1 eV lower in 2 of 27 (by 4 to 5%), and to such a deeper minimum in 1 of 28 (by 7% of its binding). Cells about twice as large moved 10 barriers by 0.05 eV on average (1.5% of their mean, but 45% of the smallest), and their binding energies by up to 7%, though the cases that depend most on the k-mesh weren't among them. In 4 cases VASP, on the same structures, differed by up to 0.02 eV in the barrier (at most 8%) and up to 0.13 eV in the binding energy (29% of that one)."], "members": [{"member": "graphene", "r²SCAN+rVV10": 1.21, "HSE06+rVV10": 1.29, "rev-vdW-DF2": 1.11, "RPBE": 1.04}, {"member": "monolayer h-BN", "r²SCAN+rVV10": 0.49, "HSE06+rVV10": 0.59, "rev-vdW-DF2": 0.47, "RPBE": 0.39}], "agreement": {"margin": 0.1, "all methods": {"on_each_member's_sign": {"agree": 2, "disagree": 0}, "on_each_pair's_order": {"agree": 1, "disagree": 0}}, "HSE06+rVV10 against r²SCAN+rVV10": {"on_each_member's_sign": {"agree": 2, "disagree": 0}, "on_each_pair's_order": {"agree": 1, "disagree": 0}, "mean_difference": 0.09, "mean_absolute_difference_as_percent_of_the_mean_size": 10.6, "mean_absolute_difference_in_changes_between_members_as_percent_of_their_mean_size": 2.8}, "rev-vdW-DF2 against r²SCAN+rVV10": {"on_each_member's_sign": {"agree": 2, "disagree": 0}, "on_each_pair's_order": {"agree": 1, "disagree": 0}, "mean_difference": -0.06, "mean_absolute_difference_as_percent_of_the_mean_size": 7.1, "mean_absolute_difference_in_changes_between_members_as_percent_of_their_mean_size": 11.1}, "RPBE against r²SCAN+rVV10": {"on_each_member's_sign": {"agree": 2, "disagree": 0}, "on_each_pair's_order": {"agree": 1, "disagree": 0}, "mean_difference": -0.135, "mean_absolute_difference_as_percent_of_the_mean_size": 15.9, "mean_absolute_difference_in_changes_between_members_as_percent_of_their_mean_size": 9.7}}}, {"quantity": "the atom's binding energy in the deepest minimum that was found at the opening with the sheet's atoms in their places, from the free atom (positive where it binds), in eV", "methods_and_checks": ["Plane-wave PAW DFT in our DFT code, on a neutral, free-standing sheet. r²SCAN+rVV10 (in TaS₂ and NbS₂, rev-vdW-DF2) relaxed the minima and paths, which the learned potential PET-MAD-S 1.6 proposed, and the other functionals are single points at its structures. The barriers are unchecked, as we found no measured one for a metal's passage through a known opening. Against related measurements, mostly on supported sheets or bulk crystals, r²SCAN+rVV10 missed two of our marks. Taking a top under the free atom's energy plus 0.3 eV as passable, it gave 4 of 5 reported outcomes (3 of them inferred with DFT's help), but not the only one that was blocked, Au at bilayer silica. For K on graphene it gave a binding 46% (0.46 eV) stronger, and a height just over 7% lower, than those on graphite, against marks of 25% and 7%. It met our marks on 6 bond lengths in graphene's holes (1.2% off on average; 4 are EXAFS fits of N-doped carbon powders) and on adatoms' sites and magnetism (5 of 6 right, but not Co's site). The search can miss a lower path or minimum. A second one, with other random starts and twice the effort, moved 5 of 58 random cases' barriers by over 0.1 eV: one down by 0.4 eV (53%), and four up by 8 to 14%. Another learned potential led DFT to a barrier over 0.1 eV lower in 2 of 27 (by 4 to 5%), and to such a deeper minimum in 1 of 28 (by 7% of its binding). Cells about twice as large moved 10 barriers by 0.05 eV on average (1.5% of their mean, but 45% of the smallest), and their binding energies by up to 7%, though the cases that depend most on the k-mesh weren't among them. In 4 cases VASP, on the same structures, differed by up to 0.02 eV in the barrier (at most 8%) and up to 0.13 eV in the binding energy (29% of that one)."], "members": [{"member": "graphene", "note": "In r²SCAN+rVV10 a minimum away from the opening lies 0.06 eV deeper.", "r²SCAN+rVV10": 1.22, "HSE06+rVV10": 1.11, "rev-vdW-DF2": 1.18, "RPBE": 0.92}, {"member": "monolayer h-BN", "r²SCAN+rVV10": 0.28, "HSE06+rVV10": 0.22, "rev-vdW-DF2": 0.3, "RPBE": 0.06}], "agreement": {"margin": 0.1, "all methods": {"on_each_member's_sign": {"agree": 1, "disagree": 0, "too_close_to_tell": 1}, "on_each_pair's_order": {"agree": 1, "disagree": 0}}, "HSE06+rVV10 against r²SCAN+rVV10": {"on_each_member's_sign": {"agree": 2, "disagree": 0}, "on_each_pair's_order": {"agree": 1, "disagree": 0}, "mean_difference": -0.085, "mean_absolute_difference_as_percent_of_the_mean_size": 11.3, "mean_absolute_difference_in_changes_between_members_as_percent_of_their_mean_size": 5.3}, "rev-vdW-DF2 against r²SCAN+rVV10": {"on_each_member's_sign": {"agree": 2, "disagree": 0}, "on_each_pair's_order": {"agree": 1, "disagree": 0}, "mean_difference": -0.01, "mean_absolute_difference_as_percent_of_the_mean_size": 4.0, "mean_absolute_difference_in_changes_between_members_as_percent_of_their_mean_size": 6.4}, "RPBE against r²SCAN+rVV10": {"on_each_member's_sign": {"agree": 1, "disagree": 0, "too_close_to_tell": 1}, "on_each_pair's_order": {"agree": 1, "disagree": 0}, "mean_difference": -0.26, "mean_absolute_difference_as_percent_of_the_mean_size": 34.7, "mean_absolute_difference_in_changes_between_members_as_percent_of_their_mean_size": 8.5}}}]}